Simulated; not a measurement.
{"formula": "BaCa3Te4", "space_group": "P6_3/mmc", "property": "spin–orbit splittings at the band edges", "method": {"name": "r²SCAN with spin–orbit coupling", "program": "dft", "known_error": "In our tests on 11 semiconductors with no atom heavier than tellurium, r²SCAN's split-off energies were typically 5% under the measured ones (in Carrier and Wei, arXiv:cond-mat/0403409), while its gaps are usually too narrow, and its spin splittings have had only one test against measurement (Sakano et al., arXiv:1205.3005)."}, "notes": ["The bands, and so the gap, were made self-consistent with spin–orbit coupling, with no atom moved.", "The crystal has an inversion, which with time reversal keeps every level twofold, so no band's spins are split.", "The remaining notes are on the crystal's structure and ground state.", "The gap in r²SCAN+rVV10 is typically 20 to 30% too narrow, by our tests.", "With spin–orbit coupling a gap in r²SCAN+rVV10 is usually too narrow, so it needn't be nearer the real one than the gap without."], "structure": {"cell": {"a": 4.573, "c": 30.438}, "sites": [["Ba", "2c", "1/3", "2/3", 0.25], ["Ca", "2a", 0, 0, 0], ["Ca", "4f", "1/3", "2/3", 0.6185], ["Te", "4e", 0, 0, 0.1772], ["Te", "4f", "1/3", "2/3", 0.0593]], "relaxed_in": "r²SCAN+rVV10", "starting_structure": "a calculated one from the Alexandria database"}, "values": {"r²SCAN_gap_without_the_coupling_eV": 1.73, "r²SCAN_gap_with_the_coupling_eV": 1.54, "valence_top_at": "Γ", "conduction_bottom_at": "M", "valence_spin_splitting_meV": 0, "valence_spin_splitting_coefficient_α_eV_Å": 0, "conduction_spin_splitting_meV": 0, "conduction_spin_splitting_coefficient_α_eV_Å": 0}, "ground_state": {"method": "r²SCAN+rVV10", "program": "dft", "energy_above_hull_meV_per_atom": 31, "magnetic_order": "none"}, "notes_on_the_results": {"notes": ["Without the coupling, neither edge is a threefold level that lies clear of the other bands, so no split-off energy is given."]}, "run_times": {"this_property": ["r²SCAN single point, 2 runs (16 atoms): 11 s (25 k-points) and 25 s (128 k-points) on 4 vCPUs (AMD EPYC).", "r²SCAN single point with band energies, 2 runs (16 atoms, 25 k-points, bands at 30 k-points): 11 to 20 s each on 16 vCPUs (AMD EPYC).", "r²SCAN+SOC single point with band energies (16 atoms, 25 k-points, with a search for the band edges over many further k-points): 30 s on 16 vCPUs (AMD EPYC).", "Together these used 19 vCPU-minutes."]}}